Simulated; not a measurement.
{"formula": "BaHf(PO4)2", "space_group": "P-3", "property": "spin–orbit splittings at the band edges", "method": {"name": "r²SCAN with spin–orbit coupling", "program": "dft", "known_error": "In our tests on 11 semiconductors with no atom heavier than tellurium, r²SCAN's split-off energies were typically 5% under the measured ones (in Carrier and Wei, arXiv:cond-mat/0403409), while its gaps are usually too narrow, and its spin splittings have had only one test against measurement (Sakano et al., arXiv:1205.3005)."}, "notes": ["The bands, and so the gap, were made self-consistent with spin–orbit coupling, with no atom moved.", "The crystal has an inversion, which with time reversal keeps every level twofold, so no band's spins are split.", "The remaining notes are on the crystal's structure and ground state.", "The gap in r²SCAN is typically 20 to 30% too narrow, by our tests."], "values": {"r²SCAN_gap_without_the_coupling_eV": 5.76, "r²SCAN_gap_with_the_coupling_eV": 5.69, "valence_top_at": "A", "conduction_bottom_at": "Γ", "valence_spin_splitting_meV": 0, "valence_spin_splitting_coefficient_α_eV_Å": 0, "conduction_split_off_energy_eV": 0.31, "conduction_spin_splitting_meV": 0, "conduction_spin_splitting_coefficient_α_eV_Å": 0}, "structure": {"cell": {"a": 5.118, "c": 7.669}, "sites": [["Ba", "1a", 0, 0, 0], ["Hf", "1b", 0, 0, 0.5], ["P", "2d", "1/3", "2/3", 0.263], ["O", "2d", "1/3", "2/3", 0.0664], ["O", "6g", 0.0997, 0.3523, 0.3333]], "relaxed_in": "r²SCAN", "starting_structure": "a calculated one from the Alexandria database"}, "ground_state": {"method": "r²SCAN", "program": "dft", "energy_above_hull_meV_per_atom": 0, "magnetic_order": "none"}, "notes_on_the_results": {"notes": ["Without the coupling, the conduction edge at Γ has three levels within 214 meV. With it, the second pair of levels there lies 178 meV higher than the first, and the third 435 meV higher. That fits one threefold level which the crystal field has split, with a split-off energy of 308 meV, though the levels' orbitals weren't examined.", "Without the coupling, the valence edge isn't a threefold level that lies clear of the other bands, so it gets no split-off energy."]}, "run_times": {"this_property": ["r²SCAN+SOC single point with band energies (12 atoms, 75 k-points, with a search for the band edges over many further k-points): 9 s on 16 vCPUs (AMD EPYC)."]}}